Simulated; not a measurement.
{"formula": "La3Fe2", "space_group": "C2/m", "property": "Bader charges", "method": {"name": "r²SCAN, with Bader's analysis of the density", "program": "our DFT code", "known_error": "In our tests on over 100 crystals, our DFT code's and VASP's mean charges of an element differed by 0.01 e in the median, and by about 0.3 e at most, in perchlorates, where our DFT code's match a calculation with all the electrons."}, "notes": ["Sites are numbered by element in the order of the structure's list, and are given only where an element's atoms differ by 0.05 e or more.", "A Bader charge is not an oxidation state: in a salt it's usually smaller, and in an alloy it also counts how the atoms share the space.", "Our own script averages the atoms' charges, and gives any maximum of the density on a bond between two like atoms of a non-metal or metalloid to those atoms.", "Electrons between the atoms, as in an electride, count as an atom's unless the density has a maximum there.", "The remaining notes are on the crystal's structure and ground state.", "r²SCAN puts the magnetic metals Cr, Fe and Co too low in energy beside many of their compounds, so one that has been made can seem unstable, most of all where that element is among its competing phases.", "r²SCAN can give a metal moments that are too large, or that the real one lacks, and can choose the wrong order."], "values": {"mean_charges_e": {"La": 0.76, "Fe": -1.15}, "charges_of_unlike_sites_e": {"La1": 0.49, "La2": 0.8, "La3": 1.0, "Fe1": -1.0, "Fe2": -1.29}, "mean_basin_volumes_Å3": {"La": 30.1, "Fe": 24.8}}, "structure": {"cell": {"a": 14.143, "b": 4.064, "c": 10.519, "beta": 112.18}, "sites": [["La", "4i", 0.1128, 0, 0.172], ["La", "4i", 0.3659, 0, 0.1284], ["La", "4i", 0.3644, 0, 0.501], ["Fe", "4i", 0.0388, 0, 0.6296], ["Fe", "4i", 0.2207, 0, 0.7334]], "relaxed_in": "r²SCAN", "starting_structure": "a guess, made by putting other elements into a known structure and scaling its cell"}, "ground_state": {"method": "r²SCAN", "program": "our DFT code", "energy_above_hull_meV_per_atom": 214, "magnetic_order": "antiferromagnetic"}, "run_times": {"this_property": ["Our DFT code, r²SCAN single point with Bader charges (20 atoms, 192 k-points, spin-polarised): 5.9 min on 16 vCPUs (Intel Xeon)."]}}